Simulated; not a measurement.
{"material": "amorphous Si₇₇N₂₃ at 2.402 g/cm³", "nominal_atomic_percent": {"N": 23.0, "Si": 77.0}, "how_its_cells_were_made": "Learned potentials (NEPs) cooled 6 melts of about 100 atoms (starting temperature 2800 to 3200 K) at 4.9 to 5.5 K/ps, at the stated density. Of several coolings of each, the amorphous one of lowest energy was annealed by the learned potential PET-MAD. The amorphous ones were 5 from NEP89 and 1 from the NEP fitted to PBEsol. VASP, in r²SCAN+rVV10 without spin, then relaxed each glass's atoms at 0 K. Springs hindered gas molecules from forming while it was hot. The density is an input. So fast a quench leaves far more dangling bonds than a real film has, and the composition may really crystallise or unmix.", "cell": "Number 5 of 6. One cell's values scatter about the glass's.", "atoms_in_the_cell": {"N": 22, "Si": 75}, "structure": {"method": "A learned potential's quench, last relaxed in r²SCAN+rVV10 by our DFT code.", "cubic_cell_side_angstrom": 11.862, "positions_angstrom": {"N": [[5.14, 8.34, 9.87], [7.24, 4.13, 10.0], [2.93, 8.98, 8.21], [5.16, 2.78, 11.45], [3.59, 11.74, 9.05], [5.71, 10.05, 2.42], [5.93, 0.85, 1.41], [7.92, 9.02, 10.08], [3.1, 2.83, 9.62], [9.25, 7.89, 4.97], [7.46, 1.31, 10.89], [0.84, 10.84, 8.35], [2.67, 3.29, 0.74], [11.55, 9.11, 6.24], [10.01, 9.93, 8.44], [6.58, 8.42, 0.48], [5.67, 10.86, 11.05], [7.96, 10.99, 0.85], [5.64, 1.95, 8.84], [3.2, 0.68, 11.6], [3.01, 9.76, 10.92], [8.51, 9.05, 2.66]], "Si": [[11.86, 7.08, 3.42], [1.11, 4.09, 0.96], [6.77, 5.81, 10.4], [5.4, 2.63, 5.59], [11.55, 11.57, 0.42], [9.27, 7.57, 3.24], [10.75, 6.84, 10.81], [8.55, 7.33, 10.0], [0.21, 0.63, 8.39], [4.88, 4.9, 5.49], [6.22, 8.79, 6.74], [11.09, 3.04, 11.81], [7.61, 3.5, 2.1], [3.95, 11.24, 10.68], [11.09, 1.12, 10.5], [3.41, 8.46, 9.81], [0.23, 7.38, 8.98], [2.56, 10.69, 8.06], [2.17, 6.5, 10.09], [10.73, 4.48, 10.02], [8.78, 3.73, 5.28], [7.59, 5.86, 2.53], [6.4, 2.59, 10.27], [8.72, 2.48, 7.36], [1.51, 11.59, 4.21], [11.06, 9.33, 11.62], [9.44, 11.84, 1.59], [6.55, 1.57, 7.4], [11.69, 1.34, 5.0], [10.3, 0.84, 6.85], [3.1, 11.18, 5.89], [9.15, 10.73, 7.1], [7.1, 5.52, 4.84], [9.16, 10.53, 3.5], [6.31, 9.21, 10.79], [11.33, 6.05, 7.19], [3.19, 0.87, 3.02], [11.63, 9.5, 8.0], [7.22, 9.56, 1.63], [3.45, 2.44, 11.29], [3.92, 6.88, 2.12], [8.66, 4.22, 8.92], [2.61, 4.44, 8.93], [2.28, 10.05, 2.43], [7.29, 2.31, 4.17], [1.13, 2.17, 6.81], [6.91, 11.13, 6.75], [6.74, 0.11, 0.06], [3.62, 3.1, 2.26], [0.88, 6.29, 0.13], [1.51, 9.64, 11.82], [0.53, 7.62, 5.77], [7.29, 11.81, 4.44], [0.73, 4.76, 3.26], [6.08, 6.76, 0.79], [5.67, 2.57, 1.25], [8.8, 0.69, 9.84], [1.65, 7.75, 1.79], [3.43, 1.62, 6.33], [0.42, 4.11, 8.09], [2.79, 7.88, 6.78], [4.4, 9.04, 3.04], [7.95, 7.34, 6.0], [9.64, 2.41, 1.74], [3.94, 1.58, 8.61], [9.01, 6.34, 7.87], [3.29, 5.01, 3.6], [10.74, 3.17, 3.82], [3.96, 5.88, 7.47], [5.67, 7.17, 8.63], [10.03, 9.41, 5.43], [9.28, 10.18, 10.01], [2.08, 0.2, 1.02], [4.29, 9.14, 5.4], [5.51, 11.76, 2.82]]}}, "density": {"method": "It's an input.", "g_per_cm3": 2.4}, "pressure": {"method": "The static pressure at that density, in r²SCAN+rVV10 by our DFT code.", "known_error": "It was within 1.5 GPa of VASP's in 19 films. It depends on the quench, and isn't a prediction of a deposited film's stress.", "gpa": -4.1}, "thermal_conductivity": {"method": "Calculated by the harmonic theory of Allen and Feldman, in r²SCAN+rVV10 without spin, by our plane-wave PAW DFT code. That relaxed the cell's atoms again at its volume, to 0.003 eV/Å, and found its force constants by perturbation theory, at 500 eV and the k-point (¼, ¼, ¼). They were interpolated to 4×4×4 wavevectors. The long-ranged forces of the Born charges are left out in this cell, where the filled and empty levels at that k-point, which may be a defect's, lie within 0.5 eV, and the levels there are smeared by 0.05 eV. A mode's diffusivity sums its couplings to the others by the heat flux, and we gave that sum's delta function a Gaussian's standard deviation of 1.3 meV, which is four spacings of the lower half of the modes. The modes have Bose–Einstein statistics, and the structure is frozen at every temperature. Anharmonicity, the long free paths of sound waves, any electrons' heat and a film's interfaces are left out.", "known_error": "It failed its check, and can read far too low. For 17 films of silicon nitride, silicon and carbon at room temperature, it gave a median 0.7 of the measured value, and 0.4 to 1.0 for eight in ten. It told them apart no better than one constant does. Hydrogenated silicon came out at a third of the measured value, and a bulk diamond-like carbon at under a tenth. Three carbon films read 0.8 to 1.5 at room temperature, and 0.4 to 0.9 at 100 K.", "cautions": ["Some of these results are doubtful; see the notes after them."], "at_300_k_w_per_m_k": 0.78, "along_x_y_and_z_at_300_k_w_per_m_k": [0.825, 0.834, 0.681], "by_temperature_w_per_m_k": {"100 K": 0.424, "150 K": 0.587, "200 K": 0.684, "250 K": 0.743, "300 K": 0.78, "400 K": 0.822, "500 K": 0.844, "600 K": 0.857}, "notes_on_the_results": {"cautions": ["In this cell, halving or doubling the Gaussian changes the value at 100 K by 16%."]}}, "run_times": ["r²SCAN+rVV10 relaxation, perturbation theory and Allen–Feldman sums in our DFT code (97 atoms): 598 s on 16 vCPUs (AMD EPYC)."]}